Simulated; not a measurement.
{"formula": "La2RuIr3Si4", "space_group": "P-4m2", "property": "Mössbauer parameters", "of": {"nucleus": "99Ru"}, "method": {"name": "r²SCAN", "program": "dft", "known_error": "In our tests its isomer shifts missed 11 measured ones by 0.06 mm/s on average, of a range of 1.9."}, "notes": ["The parameters are for atoms at rest. Velocities are for the γ ray of 89.4 keV. The coupling is eQVzz, for the excited level's tabulated quadrupole moment Q of +231 mb (Stone, IAEA, INDC(NDS)-0833, 2021).", "The isomer shift is against Ru metal, from the density at the nucleus by a straight line that is fitted to the measured shifts of 11 sites. Four of those are complex ions, which we calculated in salts of our own choice. We haven't compared this nucleus's calculated couplings with measured ones.", "Spin–orbit coupling is left out, which can move the gradients at and beside Ir. In our tests it moved some heavy elements' by next to nothing, and Bi's in Bi₂Se₃ by over half."], "caution": "Some of these results are doubtful; see the notes after them.", "values": {"sites": {"Ru": {"isomer_shift_mm_per_s": -0.33, "quadrupole_coupling_mm_per_s": 0.08, "Vzz_1e21_V_per_m2": 1.1, "asymmetry": 0, "Vzz_axis": "along c"}}}, "structure": {"cell": {"a": 4.155, "c": 10.242}, "sites": [["La", "2g", 0, 0.5, 0.2473], ["Ru", "1a", 0, 0, 0], ["Ir", "1b", 0.5, 0.5, 0], ["Ir", "1c", 0.5, 0.5, 0.5], ["Ir", "1d", 0, 0, 0.5], ["Si", "2g", 0, 0.5, 0.6211], ["Si", "2g", 0, 0.5, 0.8852]], "relaxed_in": "r²SCAN", "starting_structure": "a guess, made by putting other elements into another crystal's structure, and relaxing or resizing it with learned potentials"}, "ground_state": {"method": "r²SCAN", "program": "dft", "energy_above_hull_meV_per_atom": 0, "magnetic_order": "none"}, "notes_on_the_results": {"notes": ["At Ru, a coarser mesh of k-points changes the quadrupole coupling by 0.01 mm/s.", "By Löwdin's projections, Ru's d orbitals hold 7.52 electrons, and dxy + dx²−y² − (dxz + dyz)/2 − dz² is −0.19, with z along the axis of Vzz. These counts move charge from anions to cations, so they compare only between sites with like neighbours, and to about 0.03 electron. A positive imbalance makes Vzz more positive, but uneven p orbitals, which aren't counted, often outweigh it."]}, "run_times": {"this_property": ["r²SCAN single point with electric field gradients (10 atoms, 2,250 k-points): 26 s on 16 vCPUs (AMD EPYC).", "r²SCAN single point with electric field gradients (10 atoms, 1,024 k-points): 41 s on 4 vCPUs (AMD EPYC).", "r²SCAN single point (10 atoms, 486 k-points): 35 s on 4 vCPUs (AMD EPYC).", "Together these used 12 vCPU-minutes."]}}